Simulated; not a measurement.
{"title": "Electromigration barriers: the Rh vacancy on RhAl(111)", "crystal": {"formula": "RhAl", "structure": "CsCl type", "space group": "Pm-3m (221)", "r²SCAN conventional cell's edges in Å, and its angles": [2.978, 2.978, 2.978, 90.0, 90.0, 90.0]}, "face": "An ideal cut, bare and relaxed, with no search for a reconstruction or segregation. It has Al outermost. Of this plane's 2 ideal cuts it's the lowest in r²SCAN, at the exact composition. Those cuts are all between whole layers. A face with only part of its top layer wasn't among them, and can be lower.", "method": "Plane-wave PAW DFT, in a periodic slab of 99 atoms, 8.5 Å thick, with its lowest layers held, about 15 Å of vacuum and a dipole correction, at the perfect crystal's lattice at 0 K, with no spin–orbit coupling or zero-point energy. The learned potential PET-MAD proposed the starting structures, and gives none of the values. Structures and vibrations are r²SCAN's, without spin, with 0.25 eV of Gaussian smearing and k-points about 0.25 Å⁻¹ apart. Energies are single points on an interpolated mesh that is twice as fine, extrapolated from 0.15 eV of smearing to none, each with a search for lower electronic and magnetic states at 0.29 Å⁻¹. PBEsol and RPBE take those structures, scaled to their own volumes of the crystal. The smooth cutoff's middle is 450 eV in r²SCAN and 360 eV in the others.", "lab_check": "This method missed its lab check. The main method differed from 11 measured barriers of a metal's own adatom, on faces of Al, Cu, Ir, Rh and W, by 22% on average (9 too high), and gave no value for 1 more. Our limit for passing is 20%. Vacancies, formation energies and compounds' faces are unchecked.", "our_tests": "In r²SCAN, on pure metals, larger slabs moved 47 defects' easiest barriers on average by 5% of their mean size (0.29 eV at most, and 8 by over 10%), their formation energies by 10% (0.22 eV, and 22), and 39 activation energies by 4% (0.28 eV, and 7). Denser k-points moved barriers and activation energies by under 1% on average, and δD's prefactor by up to twofold. Compounds' faces weren't tested so. A search can miss a lower form or route. ", "about": "As this defect travels it carries 1 Rh atom the other way. A migration barrier is the highest saddle of the lowest route found on which the defect advances without end, over the lowest form that has the same atoms, which needn't lie on that route. How much it carries depends on its number too, so the activation energy adds its formation energy, with atoms taken from or given to the bulk. That is an effective energy at 300 °C, with the chemical potentials that the bulk's single defects set at the exact composition. δD is its number per area in equilibrium, with its vibrations' entropy, times its diffusion coefficient and an atom's volume, on a terrace with no steps or thermal expansion. Neither δD nor the activation energy is given where it forms for under 0.15 eV in this slab, since a face with so cheap a defect wouldn't stay as it was cut. Rates are from classical harmonic transition-state theory, with the forms in equilibrium with each other, and are poor for barriers under about 0.15 eV. All methods use r²SCAN's vibrations of all the free atoms, in which any mode under 1.0 THz counts as that, but for a saddle's unstable one. Diffusion is that of a walk on the listed hops. A hop with no prefactor of its own takes that of r²SCAN's limiting one, and a form with no vibrations of its own takes the entropy of r²SCAN's lowest. The walk's count of parallel paths can be threefold off. The temperatures stand for a working chip, an accelerated test and the hottest step in making its wiring, at zero pressure. The current's force isn't calculated here. Lengths are in Å, volumes in Å³, charges in e and moments in μB. Bader charges are rough, and are left out where the program found their basins unstable.", "search": {"about": "The potential tried hops of near atoms of either element into an empty site, and of two in a chain where one alone fell back. The defect had to stay within about 5 Å across, with at most three further misplaced atoms or empty sites, and no deeper than 1.6 Å. It sought no saddle over 7 eV. r²SCAN screened the likely hops by single points, and refined the lowest routes by climbing-image elastic bands.", "on the potential": {"forms": 5, "elastic bands": 13}, "in r²SCAN": {"single points": 3, "relaxations": 2, "elastic bands": 1}}, "supercell": [[12.6369, 0.0, 0.0], [6.3184, 10.9439, 0.0], [0.0, 0.0, 24.0]], "top layers of the clean face, in r²SCAN": {"Al": {"mean Bader charge": 1.73}, "Rh": {"mean Bader charge": -2.71}}, "forms, with energies over each method's lowest": [{"form": 1, "energy, eV": {"r²SCAN": 0.0, "PBEsol": 0.0, "RPBE": 0.0}, "in r²SCAN": {"parts": [{"part": "Rh vacancy", "site's depth under the top": 0.8, "neighbours": {"Al": "1 at 2.41, 3 at 2.52, 3 at 3.08", "Rh": "3 at 2.91"}, "neighbours in the perfect cell": {"Al": "1 at 2.50, 3 at 2.52, 3 at 2.58", "Rh": "3 at 2.96"}, "neighbours' mean Bader charges": {"Al": 1.7, "Rh": -2.2}}], "structure": {"elements, in order": "Al27Rh18Al27Rh26", "positions": [[0.0, 0.0, 6.5], [4.2123, 2.432, 8.2197], [2.1061, 1.216, 9.9393], [2.1061, 3.648, 6.5], [6.3184, 6.0799, 8.2197], [4.2123, 4.8639, 9.9393], [4.2123, 7.2959, 6.5], [8.4246, 9.7279, 8.2197], [6.3184, 8.5119, 9.9393], [4.2123, 0.0, 6.5], [8.4246, 2.432, 8.2197], [6.3184, 1.216, 9.9393], [6.3184, 3.648, 6.5], [10.5307, 6.0799, 8.2197], [8.4246, 4.8639, 9.9393], [8.4246, 7.2959, 6.5], [12.6369, 9.7279, 8.2197], [10.5307, 8.5119, 9.9393], [8.4246, 0.0, 6.5], [12.6369, 2.432, 8.2197], [10.5307, 1.216, 9.9393], [10.5307, 3.648, 6.5], [14.743, 6.0799, 8.2197], [12.6369, 4.8639, 9.9393], [12.6369, 7.2959, 6.5], [16.8492, 9.7279, 8.2197], [14.743, 8.5119, 9.9393], [2.1061, 1.216, 7.3598], [0.0, 0.0, 9.0795], [4.2123, 4.8639, 7.3598], [2.1061, 3.648, 9.0795], [6.3184, 8.5119, 7.3598], [4.2123, 7.2959, 9.0795], [6.3184, 1.216, 7.3598], [4.2123, 0.0, 9.0795], [8.4246, 4.8639, 7.3598], [6.3184, 3.648, 9.0795], [10.5307, 8.5119, 7.3598], [8.4246, 7.2959, 9.0795], [10.5307, 1.216, 7.3598], [8.4246, 0.0, 9.0795], [12.6369, 4.8639, 7.3598], [10.5307, 3.648, 9.0795], [14.743, 8.5119, 7.3598], [12.6369, 7.2959, 9.0795], [0.0, 0.0001, 11.7477], [4.2648, 2.4624, 13.3715], [2.542, 1.4677, 15.0984], [2.0931, 3.6418, 11.655], [6.3183, 6.0193, 13.3713], [4.2279, 4.8547, 15.0093], [4.2111, 7.3102, 11.655], [8.4158, 9.733, 13.4441], [6.3184, 8.0087, 15.0984], [4.2004, -0.0082, 11.6551], [8.3718, 2.4625, 13.3714], [6.3183, 1.2346, 15.0094], [6.3183, 3.648, 11.6473], [10.5354, 6.0826, 13.5039], [8.4088, 4.8548, 15.0093], [8.4258, 7.3102, 11.655], [12.6368, 9.7225, 13.5039], [10.5406, 8.506, 15.0051], [8.4363, -0.0082, 11.655], [12.6368, 2.4217, 13.444], [10.0946, 1.4675, 15.0982], [10.5438, 3.6419, 11.6551], [14.7384, 6.0827, 13.504], [12.6369, 4.8756, 15.005], [12.6369, 7.2959, 11.6549], [16.8579, 9.733, 13.4439], [14.7331, 8.5061, 15.0051], [4.211, 2.4312, 10.7851], [2.0823, 1.2023, 12.5155], [6.3184, 6.0813, 10.7851], [4.1933, 4.8748, 12.4536], [2.0986, 3.6469, 14.1634], [8.4109, 9.7359, 10.8039], [6.3184, 8.5393, 12.5155], [4.2097, 7.3027, 14.1635], [8.4256, 2.4313, 10.785], [6.3183, 1.1941, 12.4536], [4.2076, -0.0059, 14.1635], [10.5301, 6.0796, 10.7959], [8.4435, 4.8749, 12.4536], [6.3183, 3.6482, 14.153], [12.6368, 9.7286, 10.7959], [10.536, 8.5088, 12.4595], [8.4271, 7.3027, 14.1635], [12.637, 2.4162, 10.804], [10.5543, 1.2023, 12.5154], [8.4291, -0.0058, 14.1633], [14.7437, 6.0796, 10.7958], [12.637, 4.8701, 12.4595], [10.5383, 3.6468, 14.1635], [16.8629, 9.7357, 10.8038], [14.7376, 8.5088, 12.4595], [12.6368, 7.296, 14.1624]]}}}, {"form": 2, "energy, eV": {"r²SCAN": 1.4, "PBEsol": 1.54, "RPBE": 1.14}, "in r²SCAN": {"parts": [{"part": "Rh vacancy", "site's depth under the top": 0.8}, {"part": "Rh vacancy", "site's depth under the top": 0.8}, {"part": "Rh adatom", "height over the top": 0.74, "straight beneath": "Al, 2.3 down", "neighbours": {"Al": "1 at 2.35, 3 at 2.50", "Rh": "1 at 2.92"}}], "the parts' distances from each other": [4.21, 2.94, 2.94]}}], "hops, with energies likewise": [{"hop": 1, "from form": 1, "to form": 2, "moves": ["Rh goes 2.93 Å, from Rh's site to off the sites"], "saddle, eV": {"r²SCAN": 2.44, "PBEsol": 2.54, "RPBE": 2.15}, "r²SCAN Vineyard prefactor from form 1, THz": 9.3}], "directions": {"in any direction": {"the hops in one period of r²SCAN's route, each in some orientation and sense": [1, 1], "limiting hop": {"r²SCAN": 1, "PBEsol": 1, "RPBE": 1}, "migration barrier, eV": {"r²SCAN": 2.44, "PBEsol": 2.54, "RPBE": 2.15, "spread": "0.39 eV, or 16% of their mean size"}, "activation energy, with its formation, eV": {"r²SCAN": 2.91, "PBEsol": 3.17, "RPBE": 2.71, "spread": "0.46 eV, or 16% of their mean size"}, "rates": {"r²SCAN unstable mode, i THz": 2.6, "r²SCAN Vineyard prefactor from form 1, in the fixed cell, THz": 9.3, "log10 of the passages over one such saddle each way, per second, over the number of defects in the lowest form": {"100 °C": {"r²SCAN": -20.0, "PBEsol": -21.4, "RPBE": -16.1, "spread": 5.3}, "300 °C": {"r²SCAN": -8.5, "PBEsol": -9.4, "RPBE": -6.0, "spread": 3.4}, "400 °C": {"r²SCAN": -5.3, "PBEsol": -6.1, "RPBE": -3.1, "spread": 3.0}}}, "log10 of the defect's own diffusion coefficient at 300 °C, in cm²/s": {"r²SCAN": -23.3, "PBEsol": -24.3, "RPBE": -20.8}, "log10 of δD, in cm³/s": {"100 °C": {"r²SCAN": -50.9, "PBEsol": -54.4, "RPBE": -48.2, "spread": 6.2}, "300 °C": {"r²SCAN": -37.2, "PBEsol": -39.5, "RPBE": -35.4, "spread": 4.1}, "400 °C": {"r²SCAN": -33.4, "PBEsol": -35.3, "RPBE": -31.9, "spread": 3.4}}, "limiting saddle, in r²SCAN": {"moving atoms": [{"element": "Rh", "off the straight line": 0.05, "neighbours": {"Al": "1 at 2.23, 1 at 2.40, 1 at 2.44"}, "Bader charge": -1.66}], "structure": {"elements, in order": "Al27Rh18Al27Rh26", "positions": [[0.0, 0.0, 6.5], [4.2123, 2.432, 8.2197], [2.1061, 1.216, 9.9393], [2.1061, 3.648, 6.5], [6.3184, 6.0799, 8.2197], [4.2123, 4.8639, 9.9393], [4.2123, 7.2959, 6.5], [8.4246, 9.7279, 8.2197], [6.3184, 8.5119, 9.9393], [4.2123, 0.0, 6.5], [8.4246, 2.432, 8.2197], [6.3184, 1.216, 9.9393], [6.3184, 3.648, 6.5], [10.5307, 6.0799, 8.2197], [8.4246, 4.8639, 9.9393], [8.4246, 7.2959, 6.5], [12.6369, 9.7279, 8.2197], [10.5307, 8.5119, 9.9393], [8.4246, 0.0, 6.5], [12.6369, 2.432, 8.2197], [10.5307, 1.216, 9.9393], [10.5307, 3.648, 6.5], [14.743, 6.0799, 8.2197], [12.6369, 4.8639, 9.9393], [12.6369, 7.2959, 6.5], [16.8492, 9.7279, 8.2197], [14.743, 8.5119, 9.9393], [2.1061, 1.216, 7.3598], [0.0, 0.0, 9.0795], [4.2123, 4.8639, 7.3598], [2.1061, 3.648, 9.0795], [6.3184, 8.5119, 7.3598], [4.2123, 7.2959, 9.0795], [6.3184, 1.216, 7.3598], [4.2123, 0.0, 9.0795], [8.4246, 4.8639, 7.3598], [6.3184, 3.648, 9.0795], [10.5307, 8.5119, 7.3598], [8.4246, 7.2959, 9.0795], [10.5307, 1.216, 7.3598], [8.4246, 0.0, 9.0795], [12.6369, 4.8639, 7.3598], [10.5307, 3.648, 9.0795], [14.743, 8.5119, 7.3598], [12.6369, 7.2959, 9.0795], [-0.007, -0.0182, 11.7117], [4.2337, 2.4631, 13.4196], [2.3622, 1.1794, 15.1349], [2.0951, 3.6514, 11.7396], [6.3657, 6.0474, 13.2809], [4.5959, 5.0822, 15.0613], [4.2086, 7.2975, 11.6507], [8.4208, 9.717, 13.4232], [6.3159, 8.0134, 15.079], [4.2038, 0.014, 11.6532], [8.4002, 2.4548, 13.443], [6.3345, 1.2055, 15.0103], [6.313, 3.6416, 11.6457], [10.5091, 6.1293, 13.4147], [8.3946, 4.8937, 14.9999], [8.4323, 7.3127, 11.6482], [12.659, 9.7514, 13.5077], [10.5522, 8.5227, 15.0023], [8.4076, -0.0185, 11.6481], [12.5103, 2.3088, 13.2285], [10.3505, 1.4224, 15.0354], [10.54, 3.647, 11.6432], [14.7348, 6.0381, 13.4719], [12.3244, 5.1543, 15.1523], [12.6475, 7.2812, 11.6503], [16.873, 9.7352, 13.4281], [14.7318, 8.5298, 14.9963], [4.1983, 2.4421, 10.813], [2.0822, 1.2382, 12.5582], [6.3301, 6.079, 10.7656], [4.1902, 4.8657, 12.4953], [0.7731, 2.9743, 15.159], [8.4122, 9.7418, 10.813], [6.3098, 8.5315, 12.5075], [4.191, 7.3016, 14.174], [8.4178, 2.4366, 10.7885], [6.3299, 1.2064, 12.4659], [4.2119, 0.0105, 14.1593], [10.5298, 6.0785, 10.791], [8.4459, 4.8594, 12.4585], [6.315, 3.6436, 14.162], [12.6313, 9.7273, 10.801], [10.5457, 8.5232, 12.4552], [8.4301, 7.3145, 14.1673], [12.6466, 2.423, 10.7803], [10.4968, 1.188, 12.4597], [8.48, 0.0115, 14.1771], [14.7472, 6.0644, 10.8086], [12.6607, 4.8582, 12.5264], [10.5336, 3.6901, 14.1617], [16.8573, 9.7255, 10.7965], [14.7443, 8.5108, 12.46], [12.6545, 7.3272, 14.1587]]}}}}, "for reference, copper's vacancy on (111), calculated alike": {"migration barrier, eV": {"r²SCAN": 0.74, "PBEsol": 0.75}, "activation energy, with its formation, eV": {"r²SCAN": 1.61, "PBEsol": 1.68, "RPBE": 1.35}}, "doubts": ["Some of these results are doubtful; see the notes after them."], "notes_on_the_results": {"doubts": ["In r²SCAN the Al adatom on (111) forms for under 0.15 eV, so in equilibrium this face wouldn't stay as it was cut."]}, "run_times": ["r²SCAN relaxation of the crystal, and its stresses in each functional, in the DFT code (2 atoms): 15 s on 16 vCPUs (AMD EPYC).", "r²SCAN relaxation of the clean face in the DFT code (11 atoms): 6 s on 16 vCPUs (AMD EPYC).", "r²SCAN relaxation, 3 runs (98 to 99 atoms): 18 to 69 s each on 16 vCPUs (AMD EPYC, Intel Xeon 6975P-C).", "r²SCAN single point, with a search for lower electronic states, in the DFT code, 4 runs (98 to 99 atoms): 344 to 402 s each on 16 vCPUs (AMD EPYC).", "PBEsol single point, with a search for lower electronic states, in the DFT code, 4 runs (98 to 99 atoms): 116 to 402 s each on 16 vCPUs (AMD EPYC, AMD EPYC 9755, AMD EPYC 9R45, Intel Xeon).", "RPBE single point, with a search for lower electronic states, in the DFT code, 4 runs (98 to 99 atoms): 121 to 155 s each on 16 vCPUs (AMD EPYC, AMD EPYC 9R45).", "r²SCAN vibrations in the DFT code (99 atoms): 776 s on 16 vCPUs (Intel Xeon).", "search for forms and paths on a learned potential (98 atoms): 378 s on 16 vCPUs (AMD EPYC).", "r²SCAN single points on proposed structures in the DFT code (98 atoms): 115 s on 16 vCPUs (Intel Xeon 6975P-C).", "r²SCAN climbing-image elastic band in the DFT code (98 atoms): 571 s on 16 vCPUs (Intel Xeon 6975P-C).", "r²SCAN vibrations, for some of the atoms, in the DFT code, 6 runs (98 atoms): 1,134 to 5,061 s each on 16 vCPUs (AMD EPYC, AMD EPYC 9755, Intel Xeon, Intel Xeon 6975P-C)."]}